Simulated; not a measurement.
{"formula": "Ba2MgIn2As4", "space_group": "C2/m", "property": "band gap", "method": {"name": "HSE06, without phonons or spin–orbit coupling, but for the values that name the coupling", "program": "dft", "known_error": "In our tests on 27 semiconductors to which it gave under 1 eV, HSE06 missed the measured gap by 0.2 eV on average."}, "notes": ["Coordinates of k are in the reciprocal axes of the conventional cell."], "values": {"band_gap_eV": 0.62, "gap_type": "indirect", "valence_top_at": "zone-boundary point k = (0.5, 0.5, 0)", "conduction_bottom_at": "zone-boundary point k = (1, 0, −0.5)", "least_direct_gap_eV": 1.17, "least_direct_gap_at": "zone-boundary point k = (1, 0, −0.5)", "band_gap_with_spin_orbit_eV": 0.63}, "structure": {"cell": {"a": 16.433, "b": 4.176, "c": 7.582, "beta": 107.84}, "sites": [["Ba", "4i", 0.1195, 0, 0.5448], ["Mg", "2a", 0, 0, 0], ["In", "4i", 0.335, 0, 0.0027], ["As", "4i", 0.2204, 0, 0.2183], ["As", "4i", 0.4867, 0, 0.2379]], "relaxed_in": "r²SCAN+rVV10", "starting_structure": "a calculated one from the Alexandria database"}, "ground_state": {"method": "r²SCAN+rVV10", "program": "dft", "energy_above_hull_meV_per_atom": 62, "band_gap_eV": 0.34, "magnetic_order": "none"}, "notes_on_the_results": {"notes": ["The gap with spin–orbit coupling is HSE06's, plus the 0.01 eV that the coupling adds to the gap in r²SCAN on this structure."]}, "run_times": {"this_property": ["HSE06 single point with band energies (9 atoms, 80 k-points, bands at 3 k-points): 29 s on 16 vCPUs (AMD EPYC).", "r²SCAN single point, 2 runs (9 atoms): 6 s (36 k-points) and 16 s (160 k-points) on 4 vCPUs (AMD EPYC).", "r²SCAN single point with band energies (9 atoms, 96 k-points, bands at 178 k-points): 15 s on 16 vCPUs (AMD EPYC).", "r²SCAN single point with band energies (9 atoms, 96 k-points, bands at 41 k-points): 19 s on 4 vCPUs (AMD EPYC).", "r²SCAN+SOC single point with band energies (9 atoms, 64 k-points, with a search for the band edges over many further k-points): 19 s on 16 vCPUs (AMD EPYC).", "Together these used 20 vCPU-minutes.", "Of these, the runs added for a study of the band edges with spin–orbit coupling (methods run: r²SCAN, r²SCAN+SOC) used 12 vCPU-minutes.", "A calculation may also rest on runs that weren't added for it."]}}